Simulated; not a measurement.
{"formula": "Rb2B12H12", "space_group": "Fm-3", "property": "refractive index and optical absorption", "method": {"name": "r²SCAN by independent particles, moved to HSE06's gap, without excitons, local fields, phonons or spin–orbit coupling", "program": "dft", "known_error": "In our tests on 54 crystals with direct gaps over 1.2 eV, it missed the refractive index measured below the gap by 3% on average, while Abbe numbers were about a quarter too high, and absorption near the edge was often only half the measured."}, "notes": ["The onsets share the error of HSE06's gap. In our tests on 19 crystals other than halides to which it gave over 6 eV, HSE06 missed the measured gap, mostly an edge of absorption, by 0.65 eV on average, and was usually too narrow.", "The remaining notes are on the crystal's structure and ground state.", "The gap in r²SCAN is typically 20 to 30% too narrow, by our tests."], "values": {"refractive_index_at_long_wavelengths": 1.68, "electronic_permittivity": 2.81, "refractive_index_at_589_nm": 1.7, "abbe_number": 42, "onset_of_direct_absorption_at_1_per_μm_eV": 7.23, "onset_above_band_gap_eV": 0.56, "onset_of_direct_absorption_at_10_per_μm_eV": 7.64, "direct_absorption_at_589_nm_per_μm": 0, "efficiency_of_an_ideal_solar_cell_0.5_μm_thick_by_direct_absorption_percent": 0.0}, "structure": {"cell": {"a": 10.843}, "sites": [["Rb", "8c", 0.25, 0.25, 0.25], ["B", "48h", 0, 0.0816, 0.1326], ["H", "48h", 0, 0.1384, 0.2273]], "relaxed_in": "r²SCAN", "starting_structure": "a calculated one from the Materials Project"}, "ground_state": {"method": "r²SCAN", "program": "dft", "energy_above_hull_meV_per_atom": 0, "magnetic_order": "none"}, "notes_on_the_results": {"notes": ["Every transition is moved up by 0.60 eV, which makes the least direct gap 6.69 eV, as in HSE06. The band gap in HSE06 is 6.67 eV, and without phonons nothing is absorbed between the two.", "The transition across r²SCAN's least direct gap, at Γ, is forbidden or nearly so: its Kane energy 2|p|²/m is under 0.01 eV. The first transition at that point whose mean Kane energy is 1 eV or more lies 1.40 eV higher.", "Direct absorption that is under 1 per μm, but can still matter in a thick piece, begins at the least direct gap of 6.69 eV.", "Up to 14 eV, the mean ε₂, smoothed, has peaks of 14 at 8.1 eV, 5.2 at 10.2 eV and 2.8 at 12.2 eV."]}, "run_times": {"this_property": ["HSE06 single point with band energies (26 atoms, 16 k-points, bands at 3 k-points): 14 s on 16 vCPUs (AMD EPYC).", "r²SCAN single point with independent-particle optics, 2 runs (26 atoms, 4×4×4 k-mesh): 8 s (1 k-point for the optics, 51 empty bands) and 52 s (77 empty bands) on 4 vCPUs (AMD EPYC).", "Together these used 7.7 vCPU-minutes."]}}